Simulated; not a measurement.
{"material": "ZrO2 with La on 6.25% of the cation sites and Ta on 6.25% of the cation sites, as a (001) film at 0% biaxial strain", "wanted": "its permittivity, stiffness and piezoelectric constants", "series": ["Fluorite oxides with 2 La on cation sites and 2 Ta on cation sites, in a cell of 32 formula units, as a (001) film at 0% strain: the host changes", "ZrO2 with 2 X on cation sites and 2 Ta on cation sites, in a cell of 32 formula units, as a (001) film at 0% strain: the element X changes", "ZrO2 with 2 La on cation sites and 2 Ta on cation sites, in a cell of 32 formula units, as a (001) film: the strain changes"], "method": "Plane-wave PAW DFT in our DFT code, at 0 K, in a neutral periodic cell of 32 formula units, Zr28La2Ta2O64, with a smooth cutoff centred at 570 eV (510 in HSE06). Structures were searched with the learned potential PET-MAD, and relaxed on the forces of r²SCAN+rVV10. The cations are in one fixed quasi-random arrangement. The search for the tetragonal phase leans against forms in which Hf and Zr lose their eighth bond, so such a form can lie lower. The film is a bulk cell with no surfaces, whose plane is held at this strain from the same composition's stress-free polar phase (positive is tensile). It can stretch and shear out of that plane. The other phases are clamped to that plane, each in the lowest of the orientations that fit it best. One that wasn't found may last in an orientation that fits less well. Values in r²SCAN, PBEsol and LDA are each relaxed again in that functional, on its own lattice. Gaps are between the last filled and the first empty level on four k-points that include Γ, after a search for lower electronic states, and HSE06's are on the r²SCAN+rVV10 structures. Optical permittivities and Born charges are by perturbation theory, on k-points that our DFT code refines. The ions' harmonic response, the stiffness and the Berry phases are by finite differences on the k-point (¼, ¼, ¼).", "definitions": "Permittivities are relative and at fixed strain, stiffnesses are at fixed field, and piezoelectric constants are the proper ones. All are those of one domain, with no part from moving walls, hopping defects or a change of phase. Axes 1, 2 and 3 are x, y and z, which lie along or near each cell's a, b and c. In the polar phase a is the long axis, and c points along the polarisation as counted from the fluorite structure. The tetragonal phase has a cell like the fluorite's, and its fourfold axis is that of its largest shift, which is usually a. d33f is along the normal of the film, with the plane across it clamped. A mean is a third of the trace. Stiffnesses are the slopes of the stress in the strained state, and C13 is that of σ3. The effective polar frequency is that at which one vibration with all the Born charges' strength would give the ions' part of the permittivity. The shifts are means along axis 3, for a field or a strain along it, and linearity is tested only there. Coordinations are Hoppe's effective ones.", "known_errors": ["Mean errors of r²SCAN+rVV10 against measurements at room temperature, with marks that were set beforehand: monoclinic and polar fluorites' static permittivity, 17% on 4 values (mark 25%); bulk yttria-stabilised zirconia's static permittivity, 21% on 4 values (mark 20%) and 44% on 1 change with doping, which misses; doped tetragonal and cubic films' static permittivity, 41% on 6 values (mark 25%), which misses; yttria-stabilised zirconia's optical permittivity, 9% on 1 value (mark 10%).", "For HfO2 and its alloys alone, the sizes were off by these amounts: static permittivity −31 to +145% (8 values).", "For ZrO2 and its alloys alone, the sizes were off by these amounts: static permittivity −11 to +27% (6 values); optical permittivity +9% (1 value).", "Laboratories differ by up to about half on these permittivities. Stiffnesses, piezoelectric constants, strained films and uncompensated vacancies weren't checked against measurements.", "Against denser k-meshes, in one or two doped cells, the semilocal permittivities, stiffnesses and e33 moved by 0.2% at most, and the shears' e by under 2%, but the one k-point splits tetragonal HfO2's two equal principal values by up to 6%.", "In 16 polar cells VASP, along our DFT code's patterns of shifts, differed on average by 2.9% in the ions' part of ε33, 3.7% in e33 and 0.6% in C33.", "In 3 doped hafnias, the standard deviation between two or three quasi-random arrangements was 0 to 2% in the monoclinic phase's mean static permittivity, 1 to 5% in the polar one's, 18 to 39% in the tetragonal one's and 7 to 43% in e33.", "In 5 doped zirconias, the standard deviation between two or three quasi-random arrangements was 0 to 1% in the monoclinic phase's mean static permittivity, 1 to 10% in the polar one's, 2 to 7% in the tetragonal one's and 3 to 32% in e33."], "phases": {"polar orthorhombic (Pca2₁)": {"mean_static_permittivity": {"r²SCAN+rVV10": 27.0, "r²SCAN": 28.1, "PBEsol": 28.5, "LDA": 26.5}, "static_permittivity_normal_to_the_film": {"r²SCAN+rVV10": 29.2, "r²SCAN": 30.4, "PBEsol": 29.9, "LDA": 28.0}, "static_permittivity_11_22_33": {"r²SCAN+rVV10": [22.7, 29.2, 29.2], "r²SCAN": [23.2, 30.8, 30.4], "PBEsol": [24.0, 31.4, 29.9], "LDA": [22.5, 28.9, 28.0]}, "mean_optical_permittivity": {"r²SCAN+rVV10": 5.07, "r²SCAN": 5.05, "PBEsol": 5.54, "LDA": 5.52}, "e33_C_per_m2": {"r²SCAN+rVV10": -1.89, "r²SCAN": -1.69, "PBEsol": -1.73, "LDA": -1.97}, "e31_C_per_m2": {"r²SCAN+rVV10": -1.95, "r²SCAN": -2.31, "PBEsol": -1.76, "LDA": -1.33}, "e32_C_per_m2": {"r²SCAN+rVV10": -1.85, "r²SCAN": -1.86, "PBEsol": -1.7, "LDA": -1.6}, "e15_C_per_m2": {"r²SCAN+rVV10": -0.27, "r²SCAN": -0.34, "PBEsol": -0.26, "LDA": -0.16}, "e24_C_per_m2": {"r²SCAN+rVV10": 0.78, "r²SCAN": 0.78, "PBEsol": 0.83, "LDA": 0.85}, "d33f_pm_per_V": {"r²SCAN+rVV10": -5.48, "r²SCAN": -4.8, "PBEsol": -5.11, "LDA": -5.71}, "C11_C22_C33_GPa": {"r²SCAN+rVV10": [343, 375, 355], "r²SCAN": [314, 372, 361], "PBEsol": [336, 365, 348], "LDA": [376, 385, 357]}, "C23_C13_C12_GPa": {"r²SCAN+rVV10": [128, 105, 138], "r²SCAN": [127, 96, 125], "PBEsol": [128, 109, 138], "LDA": [137, 127, 160]}, "C44_C55_C66_GPa": {"r²SCAN+rVV10": [83, 80, 116], "r²SCAN": [81, 73, 110], "PBEsol": [77, 75, 110], "LDA": [82, 84, 120]}, "gap_eV": {"r²SCAN+rVV10": 4.1, "r²SCAN": 4.12, "PBEsol": 3.6, "LDA": 3.59, "HSE06": 5.22}, "lattice_constants_A": {"r²SCAN+rVV10": [5.29, 5.097, 5.116], "r²SCAN": [5.309, 5.108, 5.131], "PBEsol": [5.276, 5.086, 5.104], "LDA": [5.23, 5.052, 5.065]}, "what_explains_them_in_r²SCAN+rVV10": {"angles_deg": [89.5, 89.7, 90.0], "volume_per_cation_site_A3": 34.48, "density_g_per_cm3": 6.347, "by_element": {"La": {"coordination": 6.9, "bond_A": 2.376, "bader_charge_e": 2.15, "mean_born_charge_e": 4.36, "shift_against_O_pm_per_MV_per_cm": 1.24, "shift_against_O_pm_per_percent_of_strain": -2.43}, "Zr": {"coordination": 6.7, "bond_A": 2.148, "bader_charge_e": 2.69, "mean_born_charge_e": 5.39, "shift_against_O_pm_per_MV_per_cm": 1.01, "shift_against_O_pm_per_percent_of_strain": -1.29}, "Ta": {"coordination": 6.5, "bond_A": 2.044, "bader_charge_e": 3.03, "mean_born_charge_e": 6.29, "shift_against_O_pm_per_MV_per_cm": 0.87, "shift_against_O_pm_per_percent_of_strain": -1.23}, "O": {"coordination": 3.3, "bond_A": 2.144, "bader_charge_e": -1.34, "mean_born_charge_e": -2.69}}, "mean_stress_in_the_plane_GPa": 0.0, "anions'_mean_polar_shift_A": 0.279, "effective_polar_frequency_per_cm": 289, "ions'_part_of_the_permittivity_33": {"linear": 24.2, "between fields of ±1 MV/cm": 24.2}, "with_the_ions_clamped": {"e33_C_per_m2": 0.65, "C33_GPa": 418}, "ions'_part_of_e33_C_per_m2": {"linear": -2.54, "between strains of ±0.5%": -2.54}}}, "tetragonal (P4₂/nmc)": {"orientation": "It has its fourfold axis in the film's plane.", "mean_static_permittivity": {"r²SCAN+rVV10": 56.6, "r²SCAN": 56.0, "PBEsol": 67.1, "LDA": 47.5}, "static_permittivity_normal_to_the_film": {"r²SCAN+rVV10": 79.3, "r²SCAN": 80.7, "PBEsol": 102.0, "LDA": 66.8}, "static_permittivity's_principal_values": {"r²SCAN+rVV10": [20.3, 59.8, 89.7], "r²SCAN": [20.2, 63.1, 84.6], "PBEsol": [22.0, 71.8, 107.4], "LDA": [22.2, 52.6, 67.8]}, "mean_optical_permittivity": {"r²SCAN+rVV10": 5.06, "r²SCAN": 5.03, "PBEsol": 5.53, "LDA": 5.54}, "gap_eV": {"r²SCAN+rVV10": 4.4, "r²SCAN": 4.43, "PBEsol": 3.88, "LDA": 3.81, "HSE06": 5.53}, "lattice_constants_A": {"r²SCAN+rVV10": [5.29, 5.097, 5.114], "r²SCAN": [5.309, 5.108, 5.131], "PBEsol": [5.276, 5.086, 5.098], "LDA": [5.23, 5.052, 5.051]}, "share_of_Hf_and_Zr_with_eight_bonds_of_those_that_vacancies_allow": {"r²SCAN+rVV10": 0.96, "r²SCAN": 0.89, "PBEsol": 0.96, "LDA": 1.0}, "what_explains_them_in_r²SCAN+rVV10": {"volume_per_cation_site_A3": 34.47, "density_g_per_cm3": 6.349, "by_element": {"La": {"coordination": 7.8, "bond_A": 2.414, "bader_charge_e": 2.16, "mean_born_charge_e": 4.28, "shift_against_O_pm_per_MV_per_cm": 2.73}, "Zr": {"coordination": 6.4, "bond_A": 2.145, "bader_charge_e": 2.69, "mean_born_charge_e": 5.44, "shift_against_O_pm_per_MV_per_cm": 3.13}, "Ta": {"coordination": 5.0, "bond_A": 1.955, "bader_charge_e": 3.0, "mean_born_charge_e": 6.19, "shift_against_O_pm_per_MV_per_cm": 3.02}, "O": {"coordination": 3.1, "bond_A": 2.137, "bader_charge_e": -1.34, "mean_born_charge_e": -2.71}}, "mean_stress_in_the_plane_GPa": 0.2, "anions'_mean_tetragonal_shift_along_a_b_c_A": [0.28, 0.09, 0.04], "effective_polar_frequency_per_cm": 189, "ions'_part_of_the_permittivity_33": {"linear": 74.1, "between fields of ±1 MV/cm": 72.9}}}, "monoclinic (P2₁/c)": {"orientation": "It has its long axis (when stress-free) along the film's normal and its twofold axis in the film's plane.", "mean_static_permittivity": {"r²SCAN+rVV10": 21.2, "r²SCAN": 21.8, "PBEsol": 22.0, "LDA": 20.6}, "static_permittivity_normal_to_the_film": {"r²SCAN+rVV10": 17.4, "r²SCAN": 17.8, "PBEsol": 17.9, "LDA": 16.8}, "static_permittivity's_principal_values": {"r²SCAN+rVV10": [17.0, 22.8, 23.7], "r²SCAN": [17.5, 23.7, 24.3], "PBEsol": [17.7, 23.7, 24.8], "LDA": [16.6, 21.9, 23.2]}, "mean_optical_permittivity": {"r²SCAN+rVV10": 4.95, "r²SCAN": 4.9, "PBEsol": 5.36, "LDA": 5.36}, "gap_eV": {"r²SCAN+rVV10": 4.03, "r²SCAN": 4.01, "PBEsol": 3.48, "LDA": 3.49, "HSE06": 5.12}, "lattice_constants_A": {"r²SCAN+rVV10": [5.29, 5.097, 5.287], "r²SCAN": [5.309, 5.108, 5.332], "PBEsol": [5.276, 5.086, 5.304], "LDA": [5.23, 5.052, 5.247]}, "what_explains_them_in_r²SCAN+rVV10": {"angles_deg": [98.2, 89.9, 90.0], "volume_per_cation_site_A3": 35.28, "density_g_per_cm3": 6.204, "by_element": {"La": {"coordination": 6.7, "bond_A": 2.355, "bader_charge_e": 2.14, "mean_born_charge_e": 4.35, "shift_against_O_pm_per_MV_per_cm": 0.57}, "Zr": {"coordination": 6.7, "bond_A": 2.143, "bader_charge_e": 2.68, "mean_born_charge_e": 5.32, "shift_against_O_pm_per_MV_per_cm": 0.51}, "Ta": {"coordination": 6.5, "bond_A": 2.045, "bader_charge_e": 3.03, "mean_born_charge_e": 6.34, "shift_against_O_pm_per_MV_per_cm": 0.48}, "O": {"coordination": 3.3, "bond_A": 2.141, "bader_charge_e": -1.33, "mean_born_charge_e": -2.66}}, "mean_stress_in_the_plane_GPa": -0.9, "effective_polar_frequency_per_cm": 333, "ions'_part_of_the_permittivity_33": {"linear": 12.7, "between fields of ±1 MV/cm": 12.7}}}}, "r²SCAN+rVV10_structure_of_the_polar_phase": {"cell_A": [[10.581, 0.0, 0.0], [0.0, 10.194, 0.0], [0.055, 0.092, 10.231]], "fractional_positions": {"La": "0.9937 0.9984 0.9962; 0.4932 0.5005 0.4985", "Zr": "0.9840 0.9920 0.4990; 0.0135 0.7540 0.7468; 0.0134 0.7569 0.2510; 0.9860 0.4911 0.0001; 0.9838 0.4920 0.5004; 0.0166 0.2595 0.7455; 0.0174 0.2613 0.2550; 0.7626 0.9908 0.7505; 0.7643 0.9894 0.2510; 0.7365 0.7585 0.0031; 0.7347 0.7633 0.5040; 0.7652 0.4910 0.2477; 0.7303 0.2582 0.0017; 0.7360 0.2528 0.4969; 0.4834 0.9915 0.9993; 0.4851 0.9926 0.5025; 0.5130 0.7607 0.7529; 0.5160 0.7621 0.2475; 0.4853 0.4927 0.9997; 0.5133 0.2568 0.7511; 0.2639 0.9884 0.7494; 0.2631 0.9909 0.2490; 0.2349 0.7518 0.9969; 0.2308 0.7600 0.4983; 0.2639 0.4880 0.7516; 0.2644 0.4921 0.2493; 0.2350 0.2599 0.0032; 0.2361 0.2576 0.5010", "Ta": "0.7665 0.4893 0.7523; 0.5142 0.2558 0.2496", "O": "0.8605 0.8457 0.8662; 0.8818 0.8567 0.6229; 0.8659 0.8575 0.3760; 0.8724 0.8443 0.1312; 0.9284 0.5806 0.8127; 0.8085 0.5869 0.5817; 0.9275 0.5911 0.3235; 0.8149 0.5862 0.0687; 0.8571 0.3590 0.8715; 0.8861 0.3589 0.6255; 0.8639 0.3584 0.3760; 0.8855 0.3575 0.1247; 0.9210 0.0978 0.7980; 0.8128 0.0878 0.5625; 0.9297 0.0933 0.3204; 0.8039 0.0975 0.0791; 0.6155 0.8857 0.8766; 0.6325 0.9080 0.6252; 0.6159 0.8921 0.3757; 0.6322 0.8957 0.1240; 0.6854 0.6428 0.8185; 0.5708 0.6855 0.5800; 0.6753 0.6490 0.3323; 0.5691 0.6590 0.0697; 0.6165 0.3965 0.8714; 0.6511 0.3843 0.6350; 0.6179 0.3758 0.3599; 0.6306 0.3907 0.1234; 0.6730 0.1518 0.8321; 0.5630 0.1644 0.5692; 0.6732 0.1543 0.3178; 0.5564 0.1631 0.0803; 0.3661 0.8562 0.8761; 0.3838 0.8591 0.6270; 0.3650 0.8614 0.3750; 0.3881 0.8562 0.1230; 0.4326 0.5911 0.8193; 0.3038 0.5997 0.5809; 0.4235 0.5980 0.2986; 0.3149 0.5836 0.0624; 0.3676 0.3565 0.8781; 0.3744 0.3453 0.6314; 0.3670 0.3452 0.3643; 0.3893 0.3513 0.1272; 0.4289 0.0901 0.8206; 0.3158 0.0875 0.5677; 0.4355 0.0981 0.3150; 0.3133 0.0868 0.0688; 0.1254 0.8774 0.8624; 0.1314 0.8931 0.6207; 0.1117 0.8939 0.3724; 0.1455 0.8782 0.1308; 0.1733 0.6455 0.8257; 0.0575 0.6619 0.5675; 0.1779 0.6557 0.3244; 0.0610 0.6592 0.0692; 0.1135 0.3861 0.8763; 0.1326 0.3950 0.6247; 0.1169 0.3937 0.3776; 0.1359 0.4038 0.1249; 0.1742 0.1487 0.8311; 0.0675 0.1602 0.5699; 0.1826 0.1552 0.3252; 0.0754 0.1776 0.0864"}}, "run_times": ["one phase's search with PET-MAD, and its r²SCAN+rVV10 relaxations in our DFT code, 6 runs (96 atoms): 161 to 600 s each on 8 vCPUs (AMD EPYC).", "one phase's r²SCAN+rVV10 relaxations in our DFT code as a clamped film, with starts and steps from PET-MAD, 3 runs (96 atoms): 173 to 639 s each on 8 vCPUs (AMD EPYC, Intel Xeon).", "r²SCAN+rVV10 relaxations and responses to fields and strains, for 3 phases, in our DFT code (96 atoms): 2,770 s on 16 vCPUs (AMD EPYC).", "the phases relaxed again in r²SCAN, in our DFT code, with steps from PET-MAD (96 atoms): 202 s on 8 vCPUs (Intel Xeon).", "r²SCAN relaxations and responses to fields and strains, for 3 phases, in our DFT code (96 atoms): 1,925 s on 16 vCPUs (Intel Xeon).", "the phases relaxed again in PBEsol, in our DFT code, with steps from PET-MAD (96 atoms): 292 s on 8 vCPUs (Intel Xeon).", "PBEsol relaxations and responses to fields and strains, for 3 phases, in our DFT code (96 atoms): 2,227 s on 16 vCPUs (Intel Xeon).", "the phases relaxed again in LDA, in our DFT code, with steps from PET-MAD (96 atoms): 318 s on 8 vCPUs (Intel Xeon).", "LDA relaxations and responses to fields and strains, for 3 phases, in our DFT code (96 atoms): 2,570 s on 16 vCPUs (Intel Xeon).", "HSE06 single points in our DFT code, with a search for lower electronic states (96 atoms): 1,554 s on 16 vCPUs (Intel Xeon)."]}